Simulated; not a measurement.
{"series": "Ions by the loss of OEt from Ge(OEt)ₙ, in the gas", "what_changes": "the number of OEt ligands, n", "about": "These values are gathered from the members' own records, and the series may have further members that aren't given here. A pair of members is compared in the methods that have both. The methods disagree on it if two put it in opposite orders, each by more than any stated margin, and it's otherwise too close to tell if one is within that margin. Signs are counted likewise. A percentage is null where the mean size is within the margin. Agreement between methods doesn't show that they're right.", "quantities": [{"quantity": "the threshold at 0 K of dissociative attachment, with the electron on what is lost, in eV", "methods_and_checks": ["A threshold is the least energy that an electron has to bring for the parts at rest, with no barrier or resonance calculated, and a negative one means that the step gives out energy. Single points in PySCF, in a triple-zeta basis with diffuse functions (quadruple zeta for CCSD(T)), on ωB97X-D3(BJ) structures, with a shared spin–orbit shift and, unless the value is vertical, zero-point energy. A member may never have been made. Each ion has the lowest form that any start reached. Other isomers weren't searched for, and may lie lower. Thresholds of attachment aren't checked against measurements."], "members": [{"member": "e⁻ + Ge(OEt) → Ge + OEt⁻", "note": "One determinant may give only part of the spin–orbit lowering of the free Ge, so thresholds that produce it may be too high.", "ωB97M-V": 2.06, "PBE0-D3(BJ)": 2.07, "r²SCAN-D4": 2.09, "B2GP-PLYP-D3(BJ)": 2.14, "CCSD(T)": 2.06}, {"member": "e⁻ + Ge(OEt)2 → Ge(OEt) + OEt⁻", "ωB97M-V": 2.34, "PBE0-D3(BJ)": 2.27, "r²SCAN-D4": 2.26, "B2GP-PLYP-D3(BJ)": 2.38, "CCSD(T)": 2.39}, {"member": "e⁻ + Ge(OEt)3 → Ge(OEt)2 + OEt⁻", "ωB97M-V": -0.17, "PBE0-D3(BJ)": -0.05, "r²SCAN-D4": -0.01, "B2GP-PLYP-D3(BJ)": -0.08}, {"member": "e⁻ + Ge(OEt)4 → Ge(OEt)3 + OEt⁻", "ωB97M-V": 2.32, "PBE0-D3(BJ)": 2.19, "r²SCAN-D4": 2.07, "B2GP-PLYP-D3(BJ)": 2.36}], "agreement": {"margin": 0.05, "all methods": {"on_each_member's_sign": {"agree": 3, "disagree": 0, "too_close_to_tell": 1}, "on_each_pair's_order": {"agree": 4, "disagree": 0, "too_close_to_tell": 2}}, "PBE0-D3(BJ) against ωB97M-V": {"on_each_member's_sign": {"agree": 3, "disagree": 0, "too_close_to_tell": 1}, "on_each_pair's_order": {"agree": 5, "disagree": 0, "too_close_to_tell": 1}, "mean_difference": -0.0175, "mean_absolute_difference_as_percent_of_the_mean_size": 4.8, "mean_absolute_difference_in_changes_between_members_as_percent_of_their_mean_size": 10.7}, "r²SCAN-D4 against ωB97M-V": {"on_each_member's_sign": {"agree": 3, "disagree": 0, "too_close_to_tell": 1}, "on_each_pair's_order": {"agree": 4, "disagree": 0, "too_close_to_tell": 2}, "mean_difference": -0.035, "mean_absolute_difference_as_percent_of_the_mean_size": 7.5, "mean_absolute_difference_in_changes_between_members_as_percent_of_their_mean_size": 17.2}, "B2GP-PLYP-D3(BJ) against ωB97M-V": {"on_each_member's_sign": {"agree": 4, "disagree": 0}, "on_each_pair's_order": {"agree": 5, "disagree": 0, "too_close_to_tell": 1}, "mean_difference": 0.0625, "mean_absolute_difference_as_percent_of_the_mean_size": 3.6, "mean_absolute_difference_in_changes_between_members_as_percent_of_their_mean_size": 2.4}, "CCSD(T) against ωB97M-V": {"on_each_member's_sign": {"agree": 2, "disagree": 0}, "on_each_pair's_order": {"agree": 1, "disagree": 0}, "mean_difference": 0.025, "mean_absolute_difference_as_percent_of_the_mean_size": 1.1, "mean_absolute_difference_in_changes_between_members_as_percent_of_their_mean_size": 17.9}}}, {"quantity": "the threshold at 0 K of dissociative ionisation, in eV", "methods_and_checks": ["A threshold is the least energy that an electron has to bring for the parts at rest, with no barrier or resonance calculated, and a negative one means that the step gives out energy. Single points in PySCF, in a triple-zeta basis with diffuse functions (quadruple zeta for CCSD(T)), on ωB97X-D3(BJ) structures, with a shared spin–orbit shift and, unless the value is vertical, zero-point energy. A member may never have been made. Each ion has the lowest form that any start reached. Other isomers weren't searched for, and may lie lower. The check that follows covers only the members that are marked as within it. On 16 measured thresholds of dissociative ionisation (of halomethanes, three hydrides and three carbonyls), ωB97M-V is off by a mean of 0.25 eV (2.1%), which passes the limit of 3% that was set beforehand, as do its trends."], "members": [{"member": "e⁻ + Ge(OEt) → Ge⁺ + OEt + 2 e⁻", "note": "OEt keeps 1 imaginary mode, of up to 64i cm⁻¹, which pushing the atoms that way didn't remove.", "ωB97M-V": 11.26, "PBE0-D3(BJ)": 11.36, "r²SCAN-D4": 11.54, "B2GP-PLYP-D3(BJ)": 11.47, "CCSD(T)": 11.51}, {"member": "e⁻ + Ge(OEt)2 → Ge(OEt)⁺ + OEt + 2 e⁻", "note": "OEt keeps 1 imaginary mode, of up to 64i cm⁻¹, which pushing the atoms that way didn't remove.", "ωB97M-V": 10.2, "PBE0-D3(BJ)": 10.16, "r²SCAN-D4": 10.2, "B2GP-PLYP-D3(BJ)": 10.28, "CCSD(T)": 10.41}, {"member": "e⁻ + Ge(OEt)3 → Ge(OEt)2⁺ (rearranged) + OEt + 2 e⁻", "note": "Ge(OEt)2⁺ has 1 stretched or broken C–H bond (2.18 Å) and 1 new O–H contact at a bonding distance (0.98 Å). So this value isn't comparable with an intact ion's. OEt keeps 1 imaginary mode, of up to 64i cm⁻¹, which pushing the atoms that way didn't remove.", "ωB97M-V": 9.93, "PBE0-D3(BJ)": 9.84, "r²SCAN-D4": 9.92, "B2GP-PLYP-D3(BJ)": 10.12}, {"member": "e⁻ + Ge(OEt)4 → Ge(OEt)3⁺ + OEt + 2 e⁻", "note": "OEt keeps 1 imaginary mode, of up to 64i cm⁻¹, which pushing the atoms that way didn't remove.", "ωB97M-V": 10.62, "PBE0-D3(BJ)": 10.42, "r²SCAN-D4": 10.37, "B2GP-PLYP-D3(BJ)": 10.61}], "agreement": {"margin": 0.05, "all methods": {"on_each_member's_sign": {"agree": 4, "disagree": 0}, "on_each_pair's_order": {"agree": 6, "disagree": 0}}, "PBE0-D3(BJ) against ωB97M-V": {"on_each_member's_sign": {"agree": 4, "disagree": 0}, "on_each_pair's_order": {"agree": 6, "disagree": 0}, "mean_difference": -0.0575, "mean_absolute_difference_as_percent_of_the_mean_size": 1.0, "mean_absolute_difference_in_changes_between_members_as_percent_of_their_mean_size": 21.5}, "r²SCAN-D4 against ωB97M-V": {"on_each_member's_sign": {"agree": 4, "disagree": 0}, "on_each_pair's_order": {"agree": 6, "disagree": 0}, "mean_difference": 0.005, "mean_absolute_difference_as_percent_of_the_mean_size": 1.3, "mean_absolute_difference_in_changes_between_members_as_percent_of_their_mean_size": 36.3}, "B2GP-PLYP-D3(BJ) against ωB97M-V": {"on_each_member's_sign": {"agree": 4, "disagree": 0}, "on_each_pair's_order": {"agree": 6, "disagree": 0}, "mean_difference": 0.118, "mean_absolute_difference_as_percent_of_the_mean_size": 1.2, "mean_absolute_difference_in_changes_between_members_as_percent_of_their_mean_size": 17.5}, "CCSD(T) against ωB97M-V": {"on_each_member's_sign": {"agree": 2, "disagree": 0}, "on_each_pair's_order": {"agree": 1, "disagree": 0}, "mean_difference": 0.23, "mean_absolute_difference_as_percent_of_the_mean_size": 2.1, "mean_absolute_difference_in_changes_between_members_as_percent_of_their_mean_size": 3.8}}}, {"quantity": "the threshold at 0 K of dissociative attachment, with the electron on what remains, in eV", "methods_and_checks": ["A threshold is the least energy that an electron has to bring for the parts at rest, with no barrier or resonance calculated, and a negative one means that the step gives out energy. Single points in PySCF, in a triple-zeta basis with diffuse functions (quadruple zeta for CCSD(T)), on ωB97X-D3(BJ) structures, with a shared spin–orbit shift and, unless the value is vertical, zero-point energy. A member may never have been made. Each ion has the lowest form that any start reached. Other isomers weren't searched for, and may lie lower. Thresholds of attachment aren't checked against measurements."], "members": [{"member": "e⁻ + Ge(OEt) → Ge⁻ + OEt", "note": "OEt keeps 1 imaginary mode, of up to 64i cm⁻¹, which pushing the atoms that way didn't remove.", "ωB97M-V": 2.45, "PBE0-D3(BJ)": 2.22, "r²SCAN-D4": 2.15, "B2GP-PLYP-D3(BJ)": 2.59, "CCSD(T)": 2.44}, {"member": "e⁻ + Ge(OEt)2 → Ge(OEt)⁻ + OEt", "note": "OEt keeps 1 imaginary mode, of up to 64i cm⁻¹, which pushing the atoms that way didn't remove.", "ωB97M-V": 3.27, "PBE0-D3(BJ)": 2.99, "r²SCAN-D4": 2.94, "B2GP-PLYP-D3(BJ)": 3.38, "CCSD(T)": 3.36}, {"member": "e⁻ + Ge(OEt)3 → Ge(OEt)2⁻ + OEt", "note": "OEt keeps 1 imaginary mode, of up to 64i cm⁻¹, which pushing the atoms that way didn't remove.", "ωB97M-V": 1.14, "PBE0-D3(BJ)": 1.08, "r²SCAN-D4": 1.11, "B2GP-PLYP-D3(BJ)": 1.33}, {"member": "e⁻ + Ge(OEt)4 → Ge(OEt)3⁻ + OEt", "note": "OEt keeps 1 imaginary mode, of up to 64i cm⁻¹, which pushing the atoms that way didn't remove.", "ωB97M-V": 1.18, "PBE0-D3(BJ)": 1.16, "r²SCAN-D4": 1.09, "B2GP-PLYP-D3(BJ)": 1.42}], "agreement": {"margin": 0.05, "all methods": {"on_each_member's_sign": {"agree": 4, "disagree": 0}, "on_each_pair's_order": {"agree": 5, "disagree": 0, "too_close_to_tell": 1}}, "PBE0-D3(BJ) against ωB97M-V": {"on_each_member's_sign": {"agree": 4, "disagree": 0}, "on_each_pair's_order": {"agree": 5, "disagree": 0, "too_close_to_tell": 1}, "mean_difference": -0.147, "mean_absolute_difference_as_percent_of_the_mean_size": 7.3, "mean_absolute_difference_in_changes_between_members_as_percent_of_their_mean_size": 12.4}, "r²SCAN-D4 against ωB97M-V": {"on_each_member's_sign": {"agree": 4, "disagree": 0}, "on_each_pair's_order": {"agree": 5, "disagree": 0, "too_close_to_tell": 1}, "mean_difference": -0.188, "mean_absolute_difference_as_percent_of_the_mean_size": 9.3, "mean_absolute_difference_in_changes_between_members_as_percent_of_their_mean_size": 14.5}, "B2GP-PLYP-D3(BJ) against ωB97M-V": {"on_each_member's_sign": {"agree": 4, "disagree": 0}, "on_each_pair's_order": {"agree": 5, "disagree": 0, "too_close_to_tell": 1}, "mean_difference": 0.17, "mean_absolute_difference_as_percent_of_the_mean_size": 8.5, "mean_absolute_difference_in_changes_between_members_as_percent_of_their_mean_size": 5.7}, "CCSD(T) against ωB97M-V": {"on_each_member's_sign": {"agree": 2, "disagree": 0}, "on_each_pair's_order": {"agree": 1, "disagree": 0}, "mean_difference": 0.04, "mean_absolute_difference_as_percent_of_the_mean_size": 1.7, "mean_absolute_difference_in_changes_between_members_as_percent_of_their_mean_size": 12.2}}}]}